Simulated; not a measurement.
{"formula": "In2MoO4(TeO3)2", "space_group": "P2_1/c", "property": "point defect", "of": {"defect": "Nb on Mo's site"}, "method": {"name": "HSE06 supercell at one k-point, with the atoms held where r²SCAN+rVV10 left them after a search in PBEsol, and corrected for its size", "program": "VASP 6.6.1, with our DFT code for the band gap and the permittivities, and pydefect 0.10.1 for the correction", "known_error": "Only two deep acceptors' levels were checked, which were 0.06 and 0.13 eV deeper than measured."}, "notes": ["Charges from +1 to −1 were calculated, in a supercell of 120 atoms whose images lie 10.7 Å apart. There, at one mean-value k-point, away from Γ, VASP relaxed eight defect structures with PBEsol, and then, with r²SCAN+rVV10, the best at each charge that the defect held. A relaxation stops, often at its first step in the second functional, once it is predicted to gain under 4 meV more in the first or 8 meV in the second, and that gain is counted. One that runs out of steps may have up to 50 meV left. The size correction (after Kumagai and Oba) uses a static permittivity of 11.9 to 19.5 by axis.", "VASP then ran HSE06 on four of the defect's structures and on the perfect cell, with the atoms held. Those are the states that were stable in r²SCAN or might become so, and the hybrid hasn't tested any other charge. The valence-band top is the perfect cell's highest level, moved by r²SCAN's step from its k-point to the true top, and the gap of 3.9 eV is HSE06's by our DFT code. These values leave out spin–orbit coupling, which hardly changes the ground state's gap.", "Where Nb has a partly filled d or f shell, its levels are less sure, since its structures and spins are r²SCAN's, and a hybrid too can misplace such a shell.", "This Nb has no valence electron left to give once the defect's charge is −1, so at +1 the further holes are on the host's atoms, some of which may have formed a new bond. Only the nearest neighbours are listed, so longer bonds may be left out.", "In such a compound of Mo, HSE06's gap may be too wide as well as too narrow, and the levels' depths err with it.", "The remaining notes are on the crystal's structure and ground state.", "In a wide-gap oxide of Ti, V, Nb, Ta, Mo or W, the gap in r²SCAN+rVV10 is typically 0 to 15% below the measured edge of absorption, by our tests."], "caution": "Some of these results are doubtful; see the notes after them.", "structure": {"cell": {"a": 11.97, "b": 5.342, "c": 16.881, "beta": 131.83}, "sites": [["In", "4e", 0.0312, 0.2079, 0.1863], ["In", "4e", 0.1811, 0.7408, 0.1252], ["Mo", "4e", 0.3304, 0.7303, 0.3924], ["Te", "4e", 0.1879, 0.1945, 0.4657], ["Te", "4e", 0.3923, 0.2346, 0.7649], ["O", "4e", 0.0163, 0.1044, 0.9153], ["O", "4e", 0.0824, 0.0486, 0.3256], ["O", "4e", 0.1023, 0.5926, 0.9791], ["O", "4e", 0.189, 0.5306, 0.3732], ["O", "4e", 0.2067, 0.0759, 0.7186], ["O", "4e", 0.2549, 0.5686, 0.779], ["O", "4e", 0.2757, 0.0848, 0.134], ["O", "4e", 0.393, 0.5825, 0.9989], ["O", "4e", 0.3973, 0.5571, 0.2021], ["O", "4e", 0.48, 0.5783, 0.418]], "relaxed_in": "r²SCAN+rVV10", "starting_structure": "a measured one from the Crystallography Open Database"}, "values": {"host_band_gap_eV": 3.92, "stable_charges": [1, -1], "transition_levels": [{"charges": "+1/-1", "above_valence_band_eV": 1.55, "below_conduction_band_eV": 2.37}]}, "ground_state": {"method": "r²SCAN+rVV10", "program": "our DFT code", "energy_above_hull_meV_per_atom": 0, "magnetic_order": "none"}, "notes_on_the_results": {"notes": ["As the Fermi level rises through the gap, the defect's charge goes from +1 to −1. (+1/−1) lies 1.55 eV above the valence-band top and 2.37 eV below the conduction-band bottom. It takes more than one electron at once (negative U), and there the charge 0 lies 0.46 eV higher.", "Counting from the valence-band top, the study from r²SCAN+rVV10's energies, in the same gap, has (+1/−1) at 1.58 eV.", "At a charge of −1, it has 4 O at 1.84 to 1.96 Å, where Mo had 4 O at 1.73 to 1.84 Å. At a charge of +1, it has 4 O at 1.83 to 2.15 Å, where Mo had 4 O at 1.73 to 1.84 Å, and lies 0.3 Å off the site, and one O atom has moved 1.0 Å away from the defect's site.", "At a charge of 0, HSE06 leaves a force of 0.9 eV/Å, net of any in the perfect cell, on an atom of a localised state that misses being stable by 0.46 eV, so that state might gain up to some tenths of an eV by relaxing."]}, "run_times": {"this_property": ["Our DFT code, r²SCAN single point, 2 runs (60 atoms): 42 s (60 k-points) and 2.1 min (12 k-points) on 16 vCPUs (Intel Xeon).", "Our DFT code, r²SCAN single point with band energies, 4 runs (60 atoms): from 67 s (12 k-points, bands at 37 k-points) to 91 s (12 k-points, bands at 20 k-points) on 16 vCPUs (Intel Xeon), summing to 5.1 min.", "Our DFT code, HSE06 single point with band energies (60 atoms, 8 k-points, bands at 1 k-point): 3.9 min on 32 vCPUs (Intel Xeon).", "Our DFT code, r²SCAN DFPT Γ-point phonons, permittivity and Born charges with their ground state (60 atoms, 12 k-points, 144-point k-mesh for the field's response in a reduced basis): 2.1 h on 32 vCPUs (Intel Xeon).", "pydefect, finite-size charge corrections, 18 runs: 2 to 5 s each on 4 vCPUs (Intel Xeon), summing to 57 s.", "Its runs, timed or not, include those on the perfect crystal, and the semilocal search for the defect's structures."]}}